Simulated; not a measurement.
{"step": "Al(C2H5)2(acac)* → Al(C2H5)2* + acac*", "abbreviations": {"acac": "acetylacetonate, C5H7O2"}, "face": "η₂-CuAl(001)", "about": "Part of a network of reactions for the thermal atomic layer deposition of CuAl on itself. The slab was cut from the crystal at rev-vdW-DF2's lattice (a = 12.064, b = 4.085, c = 6.914 Å), and is 11.3 Å thick, with its lowest 70% of atoms held and Al and Cu outermost. That cell is monoclinic, with β = 124.9°. In rev-vdW-DF2 it had the lowest surface energy of 43 endings of 6 low-index faces that aren't polar, each in its smallest cell, at chemical potentials midway between those of the film's equilibria with its two neighbouring solids. In rev-vdW-DF2's tests of this slab with Cl, CO and an adatom, a finer k-mesh than the energies' moved an energy of adsorption by up to 0.02 eV (1.6%), a wider cell (where the site was the same) by 0.01 eV (1.1%), and more held layers by 0.05 eV (3.6%), where the percentages are of those energies' mean size. The film is taken to be this form of the crystal, though it may grow in another, or be amorphous.", "method": "Plane-wave PAW DFT in our DFT code. rev-vdW-DF2 made the structures and vibrations, from starts that learned potentials proposed, and r²SCAN+rVV10, optB88-vdW and RPBE are single points on those structures. optB88-vdW is close kin to rev-vdW-DF2, so their agreement shows little, and RPBE has no dispersion, so it binds large fragments too weakly. A star marks what is adsorbed. Each fragment is alone in its cell on a clean face, where a film that grows is crowded and rough. Energies are electronic, with no zero-point energy unless they say so. The slab is Al72Cu66, with its lowest 96 atoms held, in a cell of 1.48 nm² by 30 Å, with a dipole correction. Its k-mesh is 2×2 shifted for structures and 3×3 shifted for energies, which are extrapolated from a Gaussian smearing of 0.2 eV. Each energy had a search for lower electronic states. rev-vdW-DF2's also tested for a magnet, and the other methods have spin only where it found one. Wavenumbers are with the slab held still, so by the reduced mass the stretch of a bond to one of its atoms is too low, by up to about half where that atom is much the lighter. Reactants and products are each at their lowest found, and apart, from runs that aren't among those timed here. Free molecules and solids were relaxed in rev-vdW-DF2 too, in cells and meshes of their own, and each method has one cutoff for them and the slab. Atoms count as bonded within 1.22 times the sum of their covalent radii plus 0.1 Å, and hollows of different stacking aren't told apart.", "search": "The learned potential PET-MAD began 32 scans, and refined the lowest. Another learned potential climbed from 32 copies of the lowest tops. DFT tried 1 of the lowest paths, and a lower one may exist. Moves between sites and conformers are taken to be faster than the step. One calculator jumped between all these structures, which is the likely cause of any warning on its trajectory's energy.", "known_errors": ["Against 15 barriers of small molecules on Ru, Rh, Ir and NiAl, derived from measurements (three are those of functionals that match molecular beams, one of them RPBE), the mean absolute error was 0.41 eV (46% of the mean size) in rev-vdW-DF2, 0.50 (55%) in r²SCAN+rVV10, 0.35 (39%) in optB88-vdW and 0.16 (18%) in RPBE. On average rev-vdW-DF2 put the 7 from the gas 0.56 eV (77%) too low, the 5 splittings on the surface 0.29 eV (31%) too low and the 3 recombinations 0.28 eV (22%) too high. In rev-vdW-DF2, 29 differences between them of over 0.2 eV (0.87 on average) were 58% off, and 86% had the right sign. So rev-vdW-DF2 missed our pass mark (0.2 eV and 25%, with differences under 50% off and 85% right in sign). RPBE met it. Trends between faces are barely tested. No measured case had a halogen, a precursor or a large ligand, or was on Mo or a silicide.", "In all 26 whole reactions that were checked against tabulated enthalpies (of metal halides, carbonyls and RuO₄), all four methods put the way from the gaseous precursor to the film too far uphill, by a mean 1.6 to 1.9 eV a molecule (47% to 57% of the mean size). Their spread doesn't show this error, and how it's shared among the steps is unknown.", "A random 162 steps were searched again on PET-MAD alone, about three times as hard and from another seed. In rev-vdW-DF2 its top was over 0.1 eV lower (about 14% of a typical barrier) in 24, and that much higher in 11. Only 10 of the lower ones were converged saddles that lead to the products, and those were at most 0.5 eV lower.", "As a test of the program alone, VASP made r²SCAN+rVV10 single points on the same structures for 1099 steps of smaller fragments without spin. Its barriers differed from our DFT code's by a mean 0.004 eV (0.6% of their mean size), and by at most 0.03."], "outcome": "On the lowest proposed path DFT found no saddle, and its products relaxed straight back to the reactants. The path may rise further, so the barrier is a lower bound for it. The top is no stationary point: DFT relaxed it with its reacting coordinates held where PET-MAD's path was highest, and with springs on any other bond within the adsorbate that was about to part.", "top_above_the_reactants_eV": {"rev-vdW-DF2": 1.39, "r²SCAN+rVV10": 1.47, "optB88-vdW": 1.49, "RPBE": 1.16, "range": "0.33 eV, 24% of their mean size (0.10 eV without RPBE)"}, "top_above_the_free_molecule_eV": {"rev-vdW-DF2": -0.89, "r²SCAN+rVV10": -0.97, "optB88-vdW": -1.03, "RPBE": 0.87, "range": "1.90 eV, 202% of their mean size (0.14 eV without RPBE)", "signs": "differ, but only by RPBE's"}, "reaction_energy_eV": {"rev-vdW-DF2": 0.85, "r²SCAN+rVV10": 0.85, "optB88-vdW": 0.97, "RPBE": 0.32, "range": "0.65 eV, 87% of their mean size (0.12 eV without RPBE)", "signs": "agree"}, "rates": {"about": "By transition-state theory, at kT/h over the highest in free energy of the top and the two sides, with no tunnelling, diffusion or count of equivalent paths. Where two fragments meet, a constant is per site, and is to be multiplied by both coverages. The adsorbate's atoms vibrate harmonically on a rigid slab, with imaginary modes and those under 50 cm⁻¹ raised to that, which understates the entropy of what is loosely bound.", "°C": [200, 300, 400], "forward": {"rev-vdW-DF2_zero_point_change_to_the_top_eV": -0.06, "rev-vdW-DF2_prefactor_over_the_top_at_300_°C_per_s": "8.3e+13", "log10_rate_constant_per_s": {"rev-vdW-DF2": [-0.4, 2.2, 4.0], "r²SCAN+rVV10": [-1.2, 1.5, 3.4], "optB88-vdW": [-1.3, 1.4, 3.3], "RPBE": [2.1, 4.2, 5.7], "range": [3.4, 2.8, 2.4], "range_without_RPBE": [0.9, 0.8, 0.7]}}, "backward": {"rev-vdW-DF2_zero_point_change_to_the_top_eV": -0.04, "rev-vdW-DF2_prefactor_over_the_top_at_300_°C_per_s": "3.8e+11", "log10_rate_constant_per_s": {"rev-vdW-DF2": [6.2, 7.1, 7.8], "r²SCAN+rVV10": [5.4, 6.4, 7.2], "optB88-vdW": [6.5, 7.3, 7.9], "RPBE": [3.0, 4.5, 5.5], "range": [3.5, 2.8, 2.4], "range_without_RPBE": [1.1, 0.9, 0.7]}}, "from_the_gas": {"about": "Of an ideal gas that is trapped at every collision, and then either leaves or takes this step, on 15 sites a nm².", "collisions_per_site_and_s_at_10_Pa": [5900.0, 5400.0, 5000.0], "log10_chance_per_collision": {"rev-vdW-DF2": [0.0, 0.0, -0.2], "r²SCAN+rVV10": [0.0, 0.0, -0.1], "optB88-vdW": [0.0, 0.0, 0.0], "RPBE": [-15.8, -14.2, -13.0], "range": [15.8, 14.2, 13.0], "range_without_RPBE": [0.0, 0.0, 0.2]}}}, "in_rev-vdW-DF2": {"apart": {"Al(C2H5)2(acac)*": "C to 1 Al; O to 1 Al (×2)", "Al(C2H5)2*": "Al to 3 Al and 2 Cu; C to 1 Al", "acac*": "O to 1 Al (×2)"}, "along_the_path": {"before": {"eV_against_the_top_on_the_structures_mesh": -0.68, "parting_Al1–O21_Å": 1.9, "bonded": "Al to 1 Al and 1 Cu; C to 1 Al and 1 Cu; O to 1 Al (×2); C to 1 Al"}, "top": {"eV_against_the_top_on_the_structures_mesh": 0.0, "parting_Al1–O21_Å": 3.11, "bonded": "Al to 1 Al and 1 Cu; C to 1 Al and 1 Cu; O to 1 Al (×2); C to 1 Al"}}, "at_the_top": {"bonds_to_the_slab_Å": {"Al1–Cu(s)": [2.39], "Al1–Al(s)": [3.07], "C20–Cu(s)": [2.14], "C20–Al(s)": [2.49], "O21–Al(s)": [1.79], "C22–Al(s)": [2.31], "O29–Al(s)": [1.79]}, "own_bonds_Å": {"Al1–C2": 1.99, "C2–C5": 1.54, "Al1–C9": 2.0, "C9–C12": 1.54, "C16–C20": 1.53, "C20–O21": 1.42, "C20–C22": 1.5, "C22–C24": 1.4, "C24–C25": 1.5, "C24–O29": 1.31}, "bader_charge_e": -1.36, "bader_charges_e": {"Al1": 2.0, "C2": -0.64, "C5": 0.03, "C9": -0.67, "C12": 0.03, "C16": 0.04, "C20": 0.34, "O21": -1.29, "C22": -0.34, "C24": 0.66, "C25": 0.01, "O29": -1.35}, "work_function_eV": {"clean": 4.1, "with_it": 3.96}, "d_band_centre_of_the_bonded_atoms_when_clean_eV": -3.42, "largest_move_of_a_slab_atom_Å": 0.38, "wavenumbers_cm-1": "44i 28 42 59 65 72 86 91 106 114 117 137 171 174 188 190 202 218 242 250 284 312 320 359 399 436 468 517 547 552 594 609 624 644 769 835 878 890 894 924 931 950 963 977 989 996 1005 1051 1130 1153 1159 1198 1202 1209 1337 1340 1354 1358 1362 1387 1390 1404 1412 1416 1425 1426 1443 1450 1454 1490 2874 2876 2880 2902 2905 2911 2915 2939 2955 2959 2967 2971 2976 2981 3005 3019 3030", "structure_Å": "Al1 0.00 0.00 2.26; C2 1.50 0.56 3.45; H3 1.89 1.54 3.12; H4 1.10 0.72 4.47; C5 2.64 -0.46 3.49; H6 3.11 -0.59 2.50; H7 2.30 -1.46 3.81; H8 3.45 -0.16 4.18; C9 -1.44 -1.13 3.05; H10 -2.18 -0.41 3.45; H11 -2.00 -1.71 2.29; C12 -0.95 -2.07 4.17; H13 -0.24 -2.82 3.79; H14 -1.78 -2.62 4.65; H15 -0.43 -1.51 4.97; C16 -0.56 3.89 2.92; H17 -0.89 3.59 3.93; H18 0.32 3.27 2.66; H19 -0.23 4.94 2.94; C20 -1.70 3.66 1.93; O21 -2.07 2.29 1.92; C22 -2.82 4.61 2.22; H23 -2.51 5.51 2.77; C24 -4.19 4.34 2.33; C25 -5.11 5.29 3.03; H26 -4.63 6.25 3.29; H27 -5.46 4.81 3.96; H28 -6.01 5.48 2.42; O29 -4.76 3.26 1.85; Cu(s) 0.30 0.40 -0.07; Al(s) -0.36 -2.00 -0.04; Cu(s) -0.97 4.23 0.00; Al(s) -1.77 1.85 0.22; Al(s) -3.04 5.65 0.17; Al(s) -5.22 2.82 0.18"}}, "notes": ["Whatever has over nine atoms other than H is in a wider cell than the rest. Each energy is taken against its own cell's clean slab.", "No barrier was sought between the gas and its adsorbed state."], "run_times": ["a search for a fragment's poses with the learned potential PET-MAD (167 atoms): 2,303 s on 16 vCPUs (AMD EPYC).", "a search for a step's saddles with the learned potential PET-MAD (167 atoms): 4,736 s on 16 vCPUs (AMD EPYC).", "rev-vdW-DF2 search for a saddle and its ends in our DFT code, with the learned potential PET-MAD choosing the steps (167 atoms): 2,253 s on 16 vCPUs (AMD EPYC).", "rev-vdW-DF2 relaxation of a slab in our DFT code (138 atoms): 83 s on 16 vCPUs (AMD EPYC).", "rev-vdW-DF2 single point on a slab in our DFT code, with a search for lower electronic states, 2 runs (138 atoms): 58 to 892 s each on 16 vCPUs (AMD EPYC, Intel Xeon).", "r²SCAN+rVV10 single point on a slab in our DFT code, with a search for lower electronic states, 2 runs (138 to 167 atoms): 311 to 1,097 s each on 16 vCPUs (AMD EPYC, Intel Xeon).", "optB88-vdW single point on a slab in our DFT code, with a search for lower electronic states, 2 runs (138 to 167 atoms): 152 to 238 s each on 16 vCPUs (AMD EPYC, Intel Xeon).", "RPBE single point on a slab in our DFT code, with a search for lower electronic states, 2 runs (138 to 167 atoms): 80 to 166 s each on 16 vCPUs (AMD EPYC, Intel Xeon).", "searches for saddles and their ends with a learned potential, and not DFT (167 atoms): 38 s on one shared H100.", "a run of our DFT code that needed more memory (167 atoms): 1,470 s on 16 vCPUs (Intel Xeon).", "rev-vdW-DF2 single point on a slab in our DFT code, with a search for lower electronic states (167 atoms): 466 s on 32 vCPUs (AMD EPYC).", "rev-vdW-DF2 force constants of an adsorbate by finite differences in our DFT code, 5 runs (167 atoms): 2,325 to 4,604 s each on 16 vCPUs (Intel Xeon)."]}